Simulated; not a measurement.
{"formula": "La4Cu3Sb8", "space_group": "I-42m", "property": "plasma frequency and Fermi velocity", "method": {"name": "r²SCAN+rVV10", "program": "The DFT code and BoltzTraP2 26.3.1", "known_error": "In our tests on 28 metals, its plasma frequencies missed the measured ones by 13% in the median and were mostly too high, most of all in the magnets Fe and FeSn, at 1.7 and 2.6 times the measured."}, "notes": ["BoltzTraP2 interpolated the bands from 2360 irreducible k-points. The sums over the Fermi surface are at 300 K, without spin–orbit coupling. The plasma frequency is Drude's, unscreened. All electrons are taken to have one mean free path λ, which isn't calculated. Correlations that make electrons heavier are left out."], "values": {"plasma_frequency_eV": 4.44, "rms_fermi_velocity_1e5_m_per_s": 7.69, "resistivity_times_mean_free_path_1e-16_ohm_m2": 21.5, "lowest_plasma_frequency_eV": 1.52, "highest_plasma_frequency_eV": 5.33, "resistivity_times_mean_free_path_along_best_axis_1e-16_ohm_m2": 15.3, "resistivity_times_mean_free_path_along_worst_axis_1e-16_ohm_m2": 122}, "structure": {"cell": {"a": 6.253, "c": 20.037}, "sites": [["La", "8i", 0.2491, 0.2491, 0.1205], ["Cu", "2a", 0, 0, 0], ["Cu", "4c", 0, 0.5, 0], ["Sb", "4d", 0, 0.5, 0.25], ["Sb", "4e", 0, 0, 0.2499], ["Sb", "8i", 0.2469, 0.2469, 0.4318]], "relaxed_in": "r²SCAN+rVV10", "starting_structure": "a calculated one from the Materials Project"}, "ground_state": {"method": "r²SCAN+rVV10", "program": "dft", "energy_above_hull_meV_per_atom": 0, "magnetic_order": "none"}, "notes_on_the_results": {"notes": ["The plasma frequency is 5.33 eV in the ab plane and 1.52 along c, with a root mean square of 4.44. On their own k-mesh, these sums have 0.33 states per eV and atom at the Fermi level.", "The resistivity times λ is 15.3 × 10⁻¹⁶ Ω m² in the ab plane and 122 along c, with a harmonic mean of 21.5."]}, "run_times": {"this_property": ["r²SCAN+rVV10 single point with band energies, 13 runs (15 atoms, 147 k-points): from 12 s (bands at 30 k-points) to 3.7 min (bands at 320 k-points) on 16 vCPUs, summing to 26 min.", "BoltzTraP2, band interpolation and Boltzmann transport, 6 runs (15 atoms, 7 bands): from 3 s (30 irreducible k-points) to 49 s (2,360 irreducible k-points) on 4 vCPUs (AMD EPYC), summing to 81 s.", "Together these used 6.9 vCPU-hours."]}}